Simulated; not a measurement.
{"formula": "Bi2GaTaO7", "space_group": "Imma", "property": "relaxed structure and formation energy", "method": {"name": "r²SCAN", "program": "dft", "known_error": "On oxides and halides in our tests, it missed measured formation enthalpies by 0.07 eV per atom and volumes by 1% on average. Its competing phases and elements may have used any of our builds. Put on one zero, their energies agreed within 0.13 meV per atom in nine of ten, but about one magnetic run in fifty ended in another state."}, "notes": ["A learned potential took the relaxation's first steps, and DFT finished it. No distortion of lower symmetry was looked for, except any that an order of spins or orbitals brings, so the crystal may be unstable against one.", "The values with spin–orbit coupling rest on a further run, with no atom moved. All the others leave it out. In our tests on four compounds of Pb, formation energies lay 0.12 eV per atom below measured enthalpies on average without the coupling, and 0.03 below with it.", "The hull is built from a list of measured and predicted phases of these elements, in the same method. Most of those were relaxed by a learned potential and then loosely by DFT, which in a few left the potential's cell as it was.", "In our tests the cohesive energies of 22 transition metals missed by 0.4 eV per atom on average, and a compound carries its elements' errors in proportion.", "Without spin–orbit coupling, which lowers free atoms of Tl, Pb, Bi and Po, the cohesive energy is too high.", "A label such as Bi1 counts that element's sites, in the structure's order.", "Our list of phases has no other structure of this formula, so none was compared.", "The relaxed crystal is itself among the listed phases, one from the Materials Project.", "With spin–orbit coupling a gap in r²SCAN is usually too narrow, so it needn't be nearer the real one than the gap without."], "structure": {"cell": {"a": 7.33, "b": 7.409, "c": 10.426}, "sites": [["Bi", "4a", 0, 0, 0], ["Bi", "4c", 0.25, 0.25, 0.25], ["Ga", "4d", 0.25, 0.25, 0.75], ["Ta", "4b", 0, 0, 0.5], ["O", "4e", 0, 0.25, 0.1273], ["O", "4e", 0, 0.25, 0.428], ["O", "4e", 0, 0.25, 0.8285], ["O", "16j", 0.197, 0.047, 0.6254]], "relaxed_in": "r²SCAN", "before_relaxation": {"source": "a calculated one from the Materials Project", "space_group": "Imma", "cell": {"a": 7.386, "b": 7.486, "c": 10.554}, "sites": [["Bi", "4a", 0, 0, 0], ["Bi", "4c", 0.25, 0.25, 0.25], ["Ga", "4d", 0.25, 0.25, 0.75], ["Ta", "4b", 0, 0, 0.5], ["O", "4e", 0, 0.25, 0.1265], ["O", "4e", 0, 0.25, 0.4269], ["O", "4e", 0, 0.25, 0.8283], ["O", "16j", 0.1981, 0.0463, 0.6246]]}}, "values": {"formation_energy_eV_per_atom": -2.009, "energy_above_hull_meV_per_atom": 91, "cohesive_energy_eV_per_atom": 5.21, "band_gap_eV": 2.39, "gap_is_direct": false, "least_direct_gap_eV": 2.49, "density_g_per_cm3": 9.16, "volume_Å3_per_atom": 12.87, "magnetic_order": "none", "formation_energy_with_spin_orbit_eV_per_atom": -1.912, "band_gap_with_spin_orbit_eV": 1.96, "least_direct_gap_with_spin_orbit_eV": 2.06, "dimensions_of_bonding": 3, "is_polar": false, "nearest_neighbours_Å": {"Ta–O": 1.98, "Ga–O": 2.01, "Bi–O": 2.23}, "neighbours": {"Bi1 and Bi2": "8 O (2 at 2.23 to 2.28 and 6 at 2.57 to 2.61 Å, the nearest two 180° apart)", "Ga": "6 O (2 at 2.01 and 4 at 2.03 Å) [GaO₆ octahedron, angles 84 to 96°]", "Ta": "6 O (4 at 1.98 and 2 at 2.00 Å) [TaO₆ octahedron, angles 85 to 95°]", "O1": "4 Bi (2 at 2.23 and 2 at 2.28 Å)", "O2": "2 Ta at 2.00 Å (136° apart) and 2 Bi at 2.61 Å", "O3": "2 Ga at 2.01 Å (132° apart) and 2 Bi at 2.57 Å", "O4": "1 Ta at 1.98 Å, 1 Ga at 2.03 Å (Ta–O–Ga 134°) and 2 Bi at 2.58 and 2.60 Å"}, "shortest_distances_of_other_pairs_Å": {"Bi–Bi": 3.66, "Bi–Ta": 3.66, "Ga–Ga": 3.66, "Bi–Ga": 3.69, "Ga–Ta": 3.69, "Ta–Ta": 3.7}, "lowest_mixture_of_other_formulas": [{"formula": "Bi4Ta2O11", "space_group": "P-1", "share_of_atoms": 0.386, "formation_energy_eV_per_atom": -2.099, "structure_is_from": "the Materials Project"}, {"formula": "Bi2Ga4O9", "space_group": "Pbam", "share_of_atoms": 0.341, "formation_energy_eV_per_atom": -1.841, "structure_is_from": "the Materials Project"}, {"formula": "BiTaO4", "space_group": "Pnna", "share_of_atoms": 0.273, "formation_energy_eV_per_atom": -2.427, "structure_is_from": "the Materials Project"}], "energy_above_that_mixture_meV_per_atom": 91}, "notes_on_the_results": {"notes": ["Through its 8 O, Bi1 shares edges with 6 Bi, 4 Ga and 2 Ta. Through its 8 O, Bi2 shares edges with 6 Bi, 2 Ga and 4 Ta. Through its 6 O, Ga shares edges with 6 Bi, and corners with 2 Ga (Ga–O–Ga 132°) and 4 Ta. Through its 6 O, Ta shares edges with 6 Bi, and corners with 4 Ga and 2 Ta (Ta–O–Ta 136°).", "The formation energy is relative to rhombohedral Bi, α-Ga, bcc Ta and O₂ molecules.", "No moments survive from a start with parallel spins.", "The band gap is indirect, from the zone-boundary point k = (0.5, 0, 0.5) to the zone-boundary point k = (0, 0, 1). The least direct gap lies at the zone-boundary point k = (0, 0, 1). Here k is in the reciprocal axes of the conventional cell.", "Without spin–orbit coupling, a wide gap in r²SCAN of an oxide of Bi is typically within about 10% of the measured edge of absorption."]}, "run_times": {"relaxation_and_ground_state": ["The learned potential PET-MAD, first guess at the structure, which DFT may not use (22 atoms): 12 s on 4 vCPUs (AMD EPYC).", "r²SCAN single point, 3 runs (22 atoms): from 9 s (3×3×3 k-mesh) to 19 s (5×5×5 k-mesh) on 4 vCPUs (AMD EPYC), summing to 42 s.", "r²SCAN relaxation (22 atoms, 3×3×3 k-mesh, 5 steps): 16 s on 4 vCPUs (AMD EPYC).", "r²SCAN single point with band energies (22 atoms, 45 k-points, bands at 56 k-points): 10 s on 16 vCPUs (AMD EPYC).", "r²SCAN single point with band energies, 2 runs (22 atoms, 45 k-points): 16 s (bands at 15 k-points) and 17 s (bands at 19 k-points) on 4 vCPUs (AMD EPYC).", "r²SCAN+SOC single point with band energies, 2 runs (22 atoms, 3×3×3 k-mesh): 20 s (with a search for the band edges over many further k-points) and 24 s (bands at 10 k-points) on 16 vCPUs (Intel Xeon).", "Together these used 21 vCPU-minutes."]}}